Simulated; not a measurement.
{"material": "amorphous Al₆₄Si₂₉Mg₇ oxide", "family": "silicate glasses and oxynitrides", "design": {"base": "Al", "second": "Mg", "second_percent": 7, "third": "Si", "third_percent": 29, "fourth": null, "fourth_percent": 0, "nitrogen": 0}, "nominal_atomic_percent": {"Al": 24.52, "Mg": 2.68, "O": 61.69, "Si": 11.11}, "method": "One cell of this glass, which learned potentials quenched from the melt and DFT then relaxed. One cell's values scatter about the glass's. Springs kept the hot anions from pairing. So fast a quench leaves more disorder than a real glass has, and the composition may really crystallise or unmix. VASP then calculated the cells in r²SCAN+rVV10 at one k-point, without spin. A learned potential proposes how the ions follow a strain or a field, and directions in which it slides are pinned. That can leave one cell's modulus a fifth too high. The moduli are Voigt's averages, an upper bound. Neighbours are counted within 1.32 times the cation's usual distance to its three nearest anions, and their means are over the cations. The mean bond length averages each kind of bond's median. The formation energy is from the elements' crystals and molecules, with no correction. The electrons' responses are plain r²SCAN's. The spectrum is of independent electrons on a finer mesh, with the empty bands raised by HSE06's shift. Tauc's line is fitted where α is 30,000 to 200,000 per cm, and no gap is given where it ends well below the cells' lowest transitions. The index is at 633 nm, from ε∞ in a finite field, with that spectrum's dispersion.", "check_against_measurements": {"summary": "Against measurements on dense films and bulk glasses of oxides and oxynitrides, this method's mean error, and its root-mean-square error in a change, were: density 1% low and 5% (45 cases); Young's modulus 18% low and 21% (29 cases); index 1% high and 3% (34 cases); dielectric constant κ 3% low and 37% (76 cases); Tauc gap 13% low and 23% (31 cases, and 1 with no value). Over amorphous materials of all sorts, they were 1% high and 2% for 50 bond lengths, and 1% high and 13% for 53 coordination numbers. No formation energy or thermal conductivity was compared.", "properties": {"density": {"bar": "met", "least_change_taken_as_resolved": "12%"}, "Young's modulus": {"bar": "missed, with an error in a change of 21% (23% among films), against a bar of 11% and 64% for predicting no change", "least_change_taken_as_resolved": "26%"}, "refractive index": {"bar": "missed, with an error in a change of 4.1% among films, against a bar of 3.5% and 19% for predicting no change", "least_change_taken_as_resolved": "7%"}, "dielectric constant κ": {"bar": "missed, with an error in a change of 37% (45% among films), against a bar of 15% and 90% for predicting no change", "least_change_taken_as_resolved": "57%"}, "Tauc gap": {"bar": "missed, with an error in a change of 23%, against a bar of 9% and 39% for predicting no change", "least_change_taken_as_resolved": "26%"}, "mean bond length": {"bar": "missed, with an error in a change of 2.7% among films, against a bar of 2% and 22% for predicting no change", "least_change_taken_as_resolved": "4%"}, "mean coordination number": {"bar": "missed, with an error in a change of 13% (15% among films), against a bar of 10% and 69% for predicting no change", "least_change_taken_as_resolved": "17%"}}}, "atoms_in_the_cell": {"Al": 24, "Mg": 2, "O": 60, "Si": 11}, "density_g_per_cm3": 2.873, "youngs_modulus_gpa": 92.969, "mean_coordination": 4.27, "mean_bond_length_angstrom": 1.763, "formation_energy_ev_per_atom": -3.091, "static_dielectric_constant": 7.904, "refractive_index": 1.616, "tauc_gap_ev": 5.677, "bulk_modulus_gpa": 75.64, "shear_modulus_gpa": 35.891, "electronic_dielectric_constant": 2.577, "hse06_gap_between_levels_at_gamma_ev": 5.098, "failures": [], "structure_from_the_learned_potential": {"cubic_cell_side_angstrom": 10.434, "positions_angstrom": {"Al": [[9.424, 3.231, 3.828], [4.717, 1.78, 2.723], [0.527, 9.92, 10.24], [7.956, 5.289, 8.852], [4.139, 7.094, 3.911], [1.483, 4.552, 3.428], [9.847, 9.5, 7.794], [6.448, 9.972, 1.431], [2.988, 4.68, 8.388], [9.478, 5.874, 1.943], [1.702, 7.285, 8.887], [7.813, 1.111, 3.851], [2.312, 8.855, 6.366], [2.173, 6.505, 1.485], [9.767, 7.532, 4.467], [2.471, 5.974, 5.91], [7.814, 7.402, 6.675], [7.328, 8.131, 3.502], [7.119, 2.709, 1.423], [4.331, 7.908, 0.487], [5.499, 2.872, 5.49], [4.801, 10.022, 8.354], [1.221, 3.239, 6.285], [2.706, 3.369, 0.74]], "Mg": [[0.032, 0.245, 5.283], [6.947, 8.567, 8.975]], "O": [[8.433, 5.77, 7.185], [4.324, 1.941, 6.445], [5.828, 4.387, 6.283], [9.69, 0.3, 9.24], [10.292, 9.595, 1.357], [5.704, 3.667, 1.07], [1.061, 3.275, 4.543], [3.386, 10.033, 7.21], [2.143, 0.048, 10.364], [7.602, 1.611, 8.259], [3.448, 1.847, 1.356], [1.22, 3.35, 10.275], [8.66, 4.306, 4.974], [10.279, 3.951, 6.987], [8.531, 8.391, 7.874], [4.302, 5.71, 8.078], [1.001, 7.426, 2.423], [7.828, 5.493, 1.406], [7.307, 10.174, 10.245], [6.482, 4.414, 9.11], [6.116, 1.263, 1.783], [2.709, 7.283, 10.346], [10.22, 4.518, 2.803], [4.977, 8.551, 9.311], [6.91, 1.539, 5.505], [2.483, 4.395, 6.718], [7.876, 2.711, 2.987], [0.71, 9.427, 6.603], [8.206, 8.027, 5.131], [9.514, 1.475, 4.214], [10.389, 6.265, 5.535], [7.396, 9.93, 3.097], [4.906, 2.995, 3.881], [0.068, 9.089, 4.059], [4.192, 6.302, 5.576], [8.882, 7.195, 2.962], [2.09, 9.882, 2.67], [2.324, 0.486, 5.081], [1.444, 5.487, 8.891], [0.561, 8.583, 9.068], [3.705, 7.222, 2.155], [2.448, 4.662, 1.908], [7.617, 6.841, 9.706], [6.204, 7.046, 7.084], [0.356, 5.859, 0.667], [3.141, 8.567, 4.74], [9.341, 4.497, 9.459], [6.655, 8.088, 1.41], [1.712, 1.793, 7.101], [6.284, 10.062, 7.388], [5.803, 7.493, 3.881], [5.366, 6.144, 0.371], [8.311, 2.155, 0.299], [2.225, 7.287, 7.147], [4.527, 9.721, 1.077], [3.782, 4.04, 9.881], [8.885, 0.156, 6.57], [4.421, 0.909, 9.432], [4.447, 0.271, 3.594], [2.282, 5.904, 4.185]], "Si": [[5.237, 5.805, 6.753], [3.01, 1.081, 6.499], [6.938, 6.637, 0.726], [8.213, 1.005, 9.654], [0.71, 9.006, 2.561], [3.621, 0.478, 0.322], [0.384, 4.691, 9.936], [9.453, 5.015, 6.141], [7.407, 0.727, 6.899], [3.084, 10.012, 3.92], [5.361, 4.547, 10.223]]}}, "structure_relaxed_by_dft": {"cubic_cell_side_angstrom": 10.433, "positions_angstrom": {"Al": [[9.427, 3.224, 3.835], [4.719, 1.772, 2.724], [0.521, 9.924, 10.234], [7.954, 5.286, 8.845], [4.14, 7.1, 3.909], [1.479, 4.552, 3.432], [9.848, 9.498, 7.793], [6.452, 9.971, 1.427], [2.989, 4.68, 8.39], [9.472, 5.868, 1.943], [1.701, 7.281, 8.886], [7.814, 1.106, 3.845], [2.311, 8.855, 6.367], [2.173, 6.511, 1.486], [9.767, 7.533, 4.46], [2.483, 5.976, 5.909], [7.819, 7.407, 6.675], [7.33, 8.133, 3.5], [7.118, 2.713, 1.428], [4.333, 7.904, 0.492], [5.504, 2.873, 5.486], [4.8, 10.015, 8.351], [1.226, 3.24, 6.291], [2.709, 3.367, 0.75]], "Mg": [[0.021, 0.236, 5.283], [6.947, 8.563, 8.976]], "O": [[8.432, 5.773, 7.185], [4.336, 1.939, 6.444], [5.842, 4.386, 6.279], [9.687, 0.302, 9.232], [10.284, 9.621, 1.357], [5.701, 3.661, 1.064], [1.055, 3.274, 4.548], [3.383, 10.029, 7.217], [2.144, 0.039, 10.356], [7.6, 1.614, 8.25], [3.454, 1.841, 1.356], [1.219, 3.345, 10.288], [8.653, 4.29, 4.984], [10.283, 3.952, 6.994], [8.53, 8.392, 7.879], [4.306, 5.706, 8.076], [1.004, 7.444, 2.413], [7.823, 5.485, 1.412], [7.306, 10.179, 10.238], [6.48, 4.412, 9.101], [6.121, 1.262, 1.788], [2.709, 7.277, 10.343], [10.215, 4.517, 2.811], [4.979, 8.549, 9.317], [6.908, 1.536, 5.495], [2.486, 4.399, 6.719], [7.879, 2.709, 2.987], [0.71, 9.431, 6.605], [8.207, 8.025, 5.127], [9.513, 1.47, 4.217], [10.378, 6.266, 5.532], [7.403, 9.927, 3.087], [4.894, 2.993, 3.881], [0.063, 9.093, 4.057], [4.2, 6.3, 5.57], [8.878, 7.198, 2.955], [2.089, 9.903, 2.676], [2.328, 0.489, 5.093], [1.446, 5.482, 8.895], [0.559, 8.58, 9.069], [3.706, 7.226, 2.155], [2.443, 4.668, 1.91], [7.611, 6.831, 9.703], [6.208, 7.049, 7.083], [0.355, 5.858, 0.676], [3.135, 8.566, 4.741], [9.338, 4.501, 9.459], [6.651, 8.091, 1.398], [1.724, 1.802, 7.119], [6.28, 10.055, 7.384], [5.803, 7.502, 3.872], [5.362, 6.14, 0.368], [8.309, 2.163, 0.298], [2.223, 7.284, 7.145], [4.529, 9.721, 1.08], [3.774, 4.041, 9.883], [8.879, 0.147, 6.567], [4.427, 0.911, 9.428], [4.454, 0.269, 3.599], [2.273, 5.909, 4.187]], "Si": [[5.244, 5.805, 6.749], [3.018, 1.083, 6.511], [6.934, 6.631, 0.728], [8.213, 1.012, 9.647], [0.71, 9.023, 2.558], [3.623, 0.473, 0.319], [0.383, 4.687, 9.941], [9.45, 5.011, 6.144], [7.4, 0.723, 6.891], [3.086, 10.015, 3.927], [5.355, 4.544, 10.215]]}}, "run_times": ["melt and quench on the learned potential PET-MAD-S 1.6 (with VASP's single points, to correct its pressure), 6 runs (97 to 99 atoms): 4,395 to 5,677 s each on 4 vCPUs (AMD EPYC).", "r²SCAN+rVV10 relaxation in VASP, 6 runs (97 to 99 atoms): 194 to 323 s each on 16 vCPUs (AMD EPYC, Intel Xeon).", "r²SCAN response to a field in VASP, 4 runs (97 to 99 atoms): 561 to 1,141 s each on 16 vCPUs (AMD EPYC).", "r²SCAN+rVV10 force constants in VASP, 4 runs (97 to 99 atoms): 345 to 651 s each on 16 vCPUs (AMD EPYC).", "r²SCAN+rVV10 elastic constants in VASP, 6 runs (97 to 99 atoms): 570 to 1,417 s each on 16 vCPUs (AMD EPYC, Intel Xeon).", "HSE06 levels in VASP, 4 runs (97 to 99 atoms): 108 to 166 s each on 16 vCPUs (AMD EPYC).", "r²SCAN optical spectrum in VASP, 4 runs (97 to 99 atoms): 327 to 593 s each on 16 vCPUs (AMD EPYC, Intel Xeon)."]}